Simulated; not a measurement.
{"formula": "AgMg2Nb2O8", "space_group": "P-1", "property": "Bader charges", "method": {"name": "r²SCAN, with Bader's analysis of the density", "program": "our DFT code", "known_error": "In our tests on over 100 crystals, our DFT code's and VASP's mean charges of an element differed by 0.01 e in the median, and by about 0.3 e at most, in perchlorates, where our DFT code's match a calculation with all the electrons."}, "notes": ["Sites are numbered by element in the order of the structure's list, and are given only where an element's atoms differ by 0.05 e or more.", "A Bader charge is not an oxidation state: in a salt it's usually smaller, and in an alloy it also counts how the atoms share the space.", "Our own script averages the atoms' charges, and gives any maximum of the density on a bond between two like atoms of a non-metal or metalloid to those atoms.", "The remaining notes are on the crystal's structure and ground state.", "r²SCAN can choose the wrong magnetic order, or give one to a crystal that really has none."], "caution": "The crystal's structure or ground state is in some doubt; see the notes after the results.", "structure": {"cell": {"a": 5.154, "b": 6.081, "c": 10.176, "alpha": 103.83, "beta": 91.02, "gamma": 90.75}, "sites": [["Ag", "2i", 0.249, 0.3392, 0.5014], ["Mg", "2i", 0.2481, 0.5891, 0.9565], ["Mg", "2i", 0.2542, 0.1295, 0.0398], ["Nb", "2i", 0.2345, 0.9722, 0.7426], ["Nb", "2i", 0.2641, 0.6952, 0.2543], ["O", "2i", 0.05, 0.9057, 0.1209], ["O", "2i", 0.0635, 0.2125, 0.6588], ["O", "2i", 0.0779, 0.7327, 0.6286], ["O", "2i", 0.1205, 0.444, 0.1133], ["O", "2i", 0.3782, 0.8485, 0.8866], ["O", "2i", 0.4158, 0.5403, 0.3708], ["O", "2i", 0.4439, -0.0116, 0.3406], ["O", "2i", 0.4537, 0.3053, 0.8837]], "relaxed_in": "r²SCAN", "starting_structure": "a calculated one from the Materials Project"}, "values": {"mean_charges_e": {"Ag": 1.15, "Mg": 1.76, "Nb": 2.83, "O": -1.29}, "charges_of_unlike_sites_e": {"O1": -1.46, "O2": -1.17, "O3": -1.05, "O4": -1.47, "O5": -1.46, "O6": -1.05, "O7": -1.18, "O8": -1.47}, "mean_basin_volumes_Å3": {"Ag": 15.0, "Mg": 4.8, "Nb": 9.4, "O": 14.0}}, "ground_state": {"method": "r²SCAN", "program": "our DFT code", "energy_above_hull_meV_per_atom": 69, "magnetic_order": "antiferromagnetic"}, "notes_on_the_results": {"notes": ["The remaining notes are on the crystal's structure and ground state.", "Without a U, the gap in r²SCAN of a compound with moments on an open d shell can be several times too narrow."]}, "run_times": {"this_property": ["Our DFT code, r²SCAN single point with Bader charges (52 atoms, 60 k-points, spin-polarised): 73 s on 16 vCPUs (AMD EPYC)."]}}